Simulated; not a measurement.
{"formula": "LiBiUS4", "space_group": "Imma", "property": "Bader charges", "method": {"name": "r²SCAN+rVV10, with Bader's analysis of the density", "program": "our DFT code", "known_error": "In our tests on over 100 crystals, our DFT code's and VASP's mean charges of an element differed by 0.01 e in the median, and by about 0.3 e at most, in perchlorates, where our DFT code's match a calculation with all the electrons."}, "notes": ["Sites are numbered by element in the order of the structure's list, and are given only where an element's atoms differ by 0.05 e or more.", "A Bader charge is not an oxidation state: in a salt it's usually smaller, and in an alloy it also counts how the atoms share the space.", "Our own script averages the atoms' charges, and gives any maximum of the density on a bond between two like atoms of a non-metal or metalloid to those atoms.", "The values leave out spin–orbit coupling.", "The remaining notes are on the crystal's structure and ground state.", "A partly filled 5f shell has several states in r²SCAN, and a calculation can end in one that is up to 0.1 eV per atom above the lowest, with another gap and another ranking of the magnetic orders.", "The ground state's moments on uranium are the spins alone, without the orbital moments that spin–orbit coupling brings. The real moments on uranium, and their order, may be quite different, or they may vanish.", "r²SCAN puts the filled 5f levels of uranium too high and the empty ones too low, so the real gap may be much wider than r²SCAN's.", "With spin–orbit coupling a gap in r²SCAN+rVV10 is usually too narrow, so it needn't be nearer the real one than the gap without.", "r²SCAN+rVV10 can choose the wrong magnetic order, or give one to a crystal that really has none."], "values": {"mean_charges_e": {"Li": 0.91, "Bi": 1.38, "U": 2.13, "S": -1.1}, "charges_of_unlike_sites_e": {"S1": -1.14, "S2": -1.07}, "mean_basin_volumes_Å3": {"Li": 4.2, "Bi": 21.6, "U": 19.7, "S": 33.6}}, "structure": {"cell": {"a": 8.119, "b": 7.902, "c": 11.264}, "sites": [["Li", "4e", 0, 0.25, 0.6226], ["Bi", "4a", 0, 0, 0], ["U", "4c", 0.25, 0.25, 0.25], ["S", "8h", 0, 0.0179, 0.249], ["S", "8i", 0.2457, 0.25, 0.0117]], "relaxed_in": "r²SCAN+rVV10", "starting_structure": "a calculated one from the Alexandria database"}, "ground_state": {"method": "r²SCAN+rVV10", "program": "our DFT code", "energy_above_hull_meV_per_atom": 27, "magnetic_order": "antiferromagnetic"}, "run_times": {"this_property": ["Our DFT code, r²SCAN+rVV10 single point with Bader charges (28 atoms, 64 k-points, spin-polarised): 11 min on 16 vCPUs (Intel Xeon)."]}}